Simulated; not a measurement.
{"formula": "RbAgCeBr6", "space_group": "P-31c", "property": "orbital make-up of the electronic states", "method": {"name": "r²SCAN+rVV10, with Löwdin's projections of the states", "program": "our DFT code", "known_error": "In our tests on 61 crystals, our DFT code and VASP agreed within 0.05 eV on a centre and 1 point on a share nine times in ten, but another choice of orbitals often changes a share by 10 to 60% of itself, and typically moves a centre by 0.1 eV, or by 0.3 for an early metal's d and 0.7 for a metal's p."}, "notes": ["Our DFT code projects the states on free atoms' orbitals, made orthogonal by Löwdin's method, and our own script averages over energy, so counts and shares are approximate.", "A shell's centre is the mean energy of the middle 80% of its filled states, over all its element's atoms, and its marks are the means around their 10% and 90% points. Its count includes its share of the bonds, so a formally empty shell has one too.", "Energies are from the valence-band top, and states are counted down to −12 eV, or −17 for Rb 4p, Ce 5d and Br 4p. A shell may have gaps between its marks, so its centre is a mean and needn't be a level. Weight in a distant band can pull a mark far out, and the centre too.", "The shares of the highest filled and the lowest empty state are means over any states that are degenerate with them. Those within 0.3 eV can differ, since a flatter band nearby can outweigh that state.", "The rest of the states lies in shells that aren't named, such as most elements' outer s, or in no orbital, as between the atoms. Most metals' empty p shells aren't projected on, so their neighbours' counts and shares take in part of that weight.", "The d shell of Ce is wide enough to take in part of the neighbours' states, so its weight in the filled states can be too high.", "These states are calculated without spin–orbit coupling, which would split Br 4p, Ce 4f and Rb 4p.", "The remaining notes are on the crystal's structure and ground state.", "r²SCAN leaves the 4f electron of trivalent Ce at the Fermi level, which can make an insulator a metal. A partly filled 4f shell has several states in r²SCAN, and a calculation can end in one that is up to 0.1 eV per atom above the lowest.", "r²SCAN+rVV10 puts Cu's and Ag's filled d levels too high, so such a compound's gap is typically 1 to 2 eV too narrow, and can close."], "caution": "The crystal's structure or ground state is in some doubt; see the notes after the results.", "structure": {"cell": {"a": 7.162, "c": 15.08}, "sites": [["Rb", "2b", 0, 0, 0], ["Ag", "2c", "1/3", "2/3", 0.25], ["Ce", "2d", "2/3", "1/3", 0.25], ["Br", "12i", 0.0054, 0.366, 0.6406]], "relaxed_in": "r²SCAN+rVV10", "starting_structure": "a calculated one from the Alexandria database"}, "values": {"filled_shells": {"Rb 4p": {"electrons_per_atom": 6.0, "centre_eV": -9.66, "lower_mark_eV": -9.7, "upper_mark_eV": -9.6}, "Ag 4d": {"electrons_per_atom": 9.9, "centre_eV": -1.96, "lower_mark_eV": -3.1, "upper_mark_eV": -0.2}, "Ce 5d": {"electrons_per_atom": 2.0, "centre_eV": null, "lower_mark_eV": null, "upper_mark_eV": -1.6}, "Ce 4f": {"electrons_per_atom": 1.0, "centre_eV": -1.31, "lower_mark_eV": -2.0, "upper_mark_eV": -0.3}, "Br 4p": {"electrons_per_atom": 5.4, "centre_eV": -1.91, "lower_mark_eV": -3.0, "upper_mark_eV": -0.8}}, "shares_within_0.3_eV_of_the_valence_band_top_percent": {"Br 4p": 58, "Ag 4d": 37, "Ce 4f": 4, "Ce 5d": 1, "the rest": 1}, "shares_within_0.3_eV_of_the_conduction_band_bottom_percent": {"Ce 4f": 96, "Br 4p": 4}, "shares_of_the_highest_filled_state_percent": {"Br 4p": 59, "Ag 4d": 36, "Ce 4f": 3, "Ce 5d": 1, "the rest": 1}, "shares_of_the_lowest_empty_state_percent": {"Ce 4f": 100}}, "ground_state": {"method": "r²SCAN+rVV10", "program": "our DFT code", "energy_above_hull_meV_per_atom": 44, "magnetic_order": "none"}, "notes_on_the_results": {"notes": ["Part of Ce 5d lies far down, among the s bands, which pull its lower mark down to −14.1 eV, and can pull its centre too, which comes out at −3.75 eV, so neither is given as a value.", "The highest energy at which Rb 4p holds most of the states is −9.63 eV, and the next band begins 6.25 eV above that.", "The remaining notes are on the crystal's structure and ground state.", "Its Ce comes out tetravalent, with no moment, which is doubtful in a compound without N, O, F or Cl: in our tests Ce was trivalent in all 30 such compounds that had a gap and a measured structure, though most of their formulas ask for that. So the real crystal, if it exists, may have moments on Ce, and then a narrower gap or none, whatever the method's usual error."]}, "run_times": {"this_property": ["Our DFT code, r²SCAN+rVV10 single point with density of states (18 atoms, 75 k-points, 324-point k-mesh for the density of states): 67 s on 16 vCPUs (Intel Xeon)."]}}